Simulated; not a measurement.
{"formula": "Ba2AgAs", "space_group": "Fm-3m", "property": "relaxed structure and formation energy", "method": {"name": "r²SCAN+rVV10", "program": "dft", "known_error": "On compounds with a large volume per atom in our tests, it missed measured formation enthalpies by 0.06 eV per atom and volumes by 1.7% on average. Its competing phases and elements may have used one too. Put on one zero, their energies agreed within 0.13 meV per atom in nine of ten, but about one magnetic run in fifty ended in another state."}, "notes": ["A learned potential took the relaxation's first steps, and DFT finished it. No distortion of lower symmetry was looked for, except any that an order of spins or orbitals brings, so the crystal may be unstable against one.", "The hull is built from a list of measured and predicted phases of these elements, in the same method. Most of those were relaxed by a learned potential and then loosely by DFT, which in a few left the potential's cell as it was.", "In our tests the cohesive energies of 22 transition metals missed by 0.4 eV per atom on average, and a compound carries its elements' errors in proportion.", "The formation energy is relative to bcc Ba, fcc Ag and grey As.", "Our list of phases has no other structure of this formula, so none was compared."], "caution": "Some of these results are doubtful; see the notes after them.", "values": {"formation_energy_eV_per_atom": -0.869, "energy_above_hull_meV_per_atom": 79, "cohesive_energy_eV_per_atom": 3.54, "band_gap_eV": 0.43, "gap_is_direct": false, "least_direct_gap_eV": 0.71, "density_g_per_cm3": 6.0, "volume_Å3_per_atom": 31.63, "magnetic_order": "none", "dimensions_of_bonding": 3, "is_polar": false, "nearest_neighbours_Å": {"Ba–Ag": 3.45, "Ba–As": 3.45}, "neighbours": {"Ba": "4 Ag at 3.45 Å, 4 As at 3.45 Å and 6 Ba at 3.98 Å [BaAs₄ tetrahedron]", "Ag": "8 Ba at 3.45 Å [cube]", "As": "8 Ba at 3.45 Å [AsBa₈ cube]"}, "lowest_mixture_of_other_formulas": [{"formula": "Ba8AgAs5", "space_group": "I-4", "share_of_atoms": 0.7, "formation_energy_eV_per_atom": -1.242, "structure_is_by_analogy": true}, {"formula": "BaAg2", "space_group": "Imma", "share_of_atoms": 0.3, "formation_energy_eV_per_atom": -0.259, "structure_is_from": "the Materials Project"}], "energy_above_that_mixture_meV_per_atom": 79}, "structure": {"cell": {"a": 7.969}, "sites": [["Ba", "8c", 0.25, 0.25, 0.25], ["Ag", "4a", 0, 0, 0], ["As", "4b", 0.5, 0.5, 0.5]], "relaxed_in": "r²SCAN+rVV10", "before_relaxation": {"source": "a calculated one from the Alexandria database", "space_group": "Fm-3m", "cell": {"a": 8.111}, "sites": [["Ba", "8c", 0.25, 0.25, 0.25], ["Ag", "4a", 0, 0, 0], ["As", "4b", 0.5, 0.5, 0.5]]}}, "notes_on_the_results": {"notes": ["With a gap as narrow as this crystal's, r²SCAN+rVV10 can put the wrong valley lowest, as it does in Ge.", "Through its 4 As, Ba shares edges with 6 Ba, and corners with 16 Ba (Ba–As–Ba 109 to 180°). That count leaves out Ag.", "The relaxed crystal is itself among the listed phases, one built by analogy with a form of Ba₂AuAs.", "No moments survive from a start with parallel spins.", "The band gap is indirect, from a point near k = (0.38, 0.37, 0.37) to a point near k = (0.45, 0, 0). The least direct gap lies at a point near k = (0.46, 0, 0). Here k is in the reciprocal axes of the conventional cell.", "In r²SCAN+rVV10, a gap as narrow as this crystal's is often half the real one, or less."]}, "run_times": {"relaxation_and_ground_state": ["The learned potential PET-MAD, first guess at the structure, which DFT may not use (4 atoms): 13 s on 4 vCPUs (AMD EPYC).", "r²SCAN+rVV10 single point, 3 runs (4 atoms): from 6 s (4×4×4 k-mesh, spin-polarised) to 9 s (7×7×7 k-mesh) on 4 vCPUs (AMD EPYC), summing to 21 s.", "r²SCAN+rVV10 relaxation (4 atoms, 5×5×5 k-mesh, 4 steps): 8 s on 4 vCPUs (AMD EPYC).", "r²SCAN+rVV10 single point with band energies, 4 runs (4 atoms, 6×6×6 k-mesh): from 6 s (bands at 13 k-points) to 12 s (bands at 51 k-points) on 4 vCPUs (AMD EPYC), summing to 37 s.", "Together these used 5.3 vCPU-minutes."]}}